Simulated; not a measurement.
{"formula": "AgMn5Cl12", "space_group": "C2/m", "property": "relaxed structure and formation energy", "method": {"name": "r²SCAN+U+rVV10 (U = 1.7 eV on Mn)", "program": "dft", "known_error": "On oxides and halides with a U in our tests, it missed measured formation enthalpies by 0.03 eV per atom and volumes by 2% on average. Its competing phases and elements may have used any of our builds. Put on one zero, their energies agreed within 0.13 meV per atom in nine of ten, but about one magnetic run in fifty ended in another state."}, "notes": ["A learned potential took the relaxation's first steps, and DFT finished it. No distortion of lower symmetry was looked for, except any that an order of spins or orbitals brings, so the crystal may be unstable against one.", "The hull is built from a list of measured and predicted phases of these elements, in the same method. Most of those were relaxed by a learned potential and then loosely by DFT, which in a few left the potential's cell as it was.", "The energies of the metals with a U, and of O₂, F₂ and Cl₂, each have a shift that is fitted to measured formation enthalpies.", "A label such as Mn1 counts that element's sites, in the structure's order.", "The formation energy is relative to fcc Ag, Mn's fitted energy and Cl₂'s fitted energy.", "Our list of phases has no other structure of this formula, so none was compared.", "r²SCAN+U+rVV10 can choose the wrong magnetic order, or give one to a crystal that really has none."], "caution": "Some of these results are doubtful; see the notes after them.", "structure": {"cell": {"a": 6.344, "b": 11.185, "c": 11.767, "beta": 80.78}, "sites": [["Ag", "2a", 0, 0, 0], ["Mn", "2d", 0, 0.5, 0.5], ["Mn", "4g", 0, 0.3278, 0], ["Mn", "4h", 0, 0.1671, 0.5], ["Cl", "4i", 0.1304, 0, 0.6195], ["Cl", "4i", 0.2912, 0, 0.1163], ["Cl", "8j", 0.1308, 0.3337, 0.6195], ["Cl", "8j", 0.2173, 0.1741, 0.8754]], "relaxed_in": "r²SCAN+U+rVV10 (U = 1.7 eV on Mn)", "before_relaxation": {"source": "a calculated one from the Alexandria database", "space_group": "C2/m", "cell": {"a": 6.369, "b": 11.249, "c": 12.967, "beta": 90.97}, "sites": [["Ag", "2a", 0, 0, 0], ["Mn", "2d", 0, 0.5, 0.5], ["Mn", "4g", 0, 0.336, 0], ["Mn", "4h", 0, 0.1659, 0.5], ["Cl", "4i", 0.17, 0, 0.6073], ["Cl", "4i", 0.3658, 0, 0.1099], ["Cl", "8j", 0.1732, 0.3327, 0.6062], ["Cl", "8j", 0.194, 0.1837, 0.8922]]}}, "values": {"formation_energy_eV_per_atom": -1.435, "energy_above_hull_meV_per_atom": 11, "band_gap_eV": 0.27, "density_g_per_cm3": 3.26, "volume_Å3_per_atom": 22.89, "magnetic_order": "antiferromagnetic", "kind_of_order_is_decided_in_this_method": true, "net_moment_μB_per_formula_unit": 0.0, "dimensions_of_bonding": 2, "is_polar": false, "nearest_neighbours_Å": {"Ag–Cl": 2.47, "Mn–Cl": 2.49}, "neighbours": {"Ag": "6 Cl (2 at 2.47 and 4 at 2.68 Å) [AgCl₆ octahedron, angles 86 to 94°]", "Mn1, Mn2 and Mn3": "6 Cl at 2.49 to 2.60 Å [MnCl₆ octahedron, angles 84 to 94°]", "Cl1 and Cl3": "3 Mn at 2.53 to 2.55 Å", "Cl2 and Cl4": "1 Ag at 2.47 to 2.68 Å and 2 Mn at 2.49 to 2.60 Å"}, "shortest_distances_of_other_pairs_Å": {"Mn–Mn": 3.62, "Ag–Mn": 3.67}, "lowest_mixture_of_other_formulas": [{"formula": "MnCl2", "space_group": "R-3m", "share_of_atoms": 0.778, "formation_energy_eV_per_atom": -1.635, "structure_is_from": "the Materials Project"}, {"formula": "Ag3Cl5", "space_group": "C2/m", "share_of_atoms": 0.148, "formation_energy_eV_per_atom": -0.551, "structure_is_by_analogy": true}, {"formula": "MnCl3", "space_group": "P-1", "share_of_atoms": 0.074, "formation_energy_eV_per_atom": -1.253, "structure_is_by_analogy": true}], "energy_above_that_mixture_meV_per_atom": 11}, "notes_on_the_results": {"notes": ["The crystal's relaxation moved far from the starting structure.", "Through its 6 Cl, Ag shares edges with 6 Mn. Through their 6 Cl, Mn1 and Mn3 each share edges with 6 Mn. Through its 6 Cl, Mn2 shares edges with 3 Ag and 3 Mn.", "The strongest bonds, judged by their lengths, form layers, and the shortest contact between those is Cl–Cl at 3.62 Å.", "Occupations of the d shells' natural orbitals, out of 1 for each spin, with U = 1.7 eV on Mn: Mn1, majority 1.00 × 4, 0.99 and minority 0.10, 0.09, 0.02 × 3; Mn2, majority 1.00 × 3, 0.99 × 2 and minority 0.11, 0.09, 0.02 × 3; Mn3, majority 1.00 × 5 and minority 0.10, 0.09, 0.02 × 3.", "The electrons with a U may settle in several states, and this is the lowest that a search found in this cell.", "Whether the band gap is direct is left open, since the calculated cell, of 36 atoms, is nearly 6 copies of a smaller one, whose bands it folds together.", "The crystal has moments on Ag, which has no U, and in our tests on such compounds so narrow a gap in r²SCAN+U+rVV10 was typically a seventh of HSE06's."]}, "run_times": {"relaxation_and_ground_state": ["The learned potential PET-OMat, first guess at the structure, which DFT may not use (18 atoms): 10 s on 4 vCPUs (AMD EPYC).", "r²SCAN+U+rVV10 single point, 44 runs (spin-polarised): from 7 s (18 atoms, 48 k-points, light settings) to 2.0 min (36 atoms, 36 k-points, light settings) on 16 vCPUs, summing to 26 min.", "r²SCAN+U+rVV10 search for the lowest filling of the orbitals, 2 runs (spin-polarised, light settings): 48 s (36 atoms, 4 k-points) and 79 s (18 atoms, 9 k-points) on 4 vCPUs (Intel Xeon).", "r²SCAN+U+rVV10 relaxation, 4 runs (spin-polarised): from 26 s (18 atoms, 48 k-points, 2 steps) to 2.3 min (18 atoms, 108 k-points, 13 steps) on 16 vCPUs (Intel Xeon), summing to 5.4 min.", "r²SCAN+U+rVV10 single point with band energies, 3 runs (36 atoms, 54 k-points, spin-polarised): from 99 s (bands at 57 k-points) to 3.2 min (bands at 68 k-points) on 16 vCPUs (Intel Xeon), summing to 6.5 min.", "Together these used 10 vCPU-hours."]}}